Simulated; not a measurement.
{"formula": "CeCoPa2O8", "space_group": "P2/m", "property": "band gap", "method": {"name": "HSE06, without phonons or spin–orbit coupling, but for the values that name the coupling", "program": "dft", "known_error": "In our tests on 44 magnetic insulators of 3d metals, HSE06 missed the measured gap, mostly an edge of absorption, by 0.7 eV on average, and was usually too wide."}, "notes": ["Whether the gap is direct is judged in the zone of the magnetic cell, which is twice as large as the crystal's primitive cell and folds its bands.", "Excitations within a partly filled d shell can absorb light far below this gap.", "That is with the moments along c, and is only an estimate, since a magnet's band edges may be other states in the two methods.", "The remaining notes are on the crystal's structure and ground state.", "Few compounds of Pa have been made, so a missing competing phase is likelier than usual.", "r²SCAN+U can choose the wrong magnetic order, or give one to a crystal that really has none."], "caution": "The crystal's structure or ground state is in some doubt; see the notes after the results.", "structure": {"cell": {"a": 5.334, "b": 3.785, "c": 7.554, "beta": 93.92}, "sites": [["Ce", "1a", 0, 0, 0], ["Co", "1c", 0, 0, 0.5], ["Pa", "2n", 0.4742, 0.5, 0.7378], ["O", "2m", 0.2126, 0, 0.7359], ["O", "2m", 0.3053, 0, 0.2325], ["O", "2n", 0.2543, 0.5, 0.9908], ["O", "2n", 0.2574, 0.5, 0.4821]], "relaxed_in": "r²SCAN+U (U = 1 eV on Ce and 2.3 eV on Co)", "starting_structure": "a calculated one from the Alexandria database"}, "values": {"band_gap_eV": 2.92, "gap_type": "direct", "least_direct_gap_eV": 2.92, "band_gap_with_spin_orbit_eV": 2.79, "sizes_of_the_largest_moments_within_atomic_spheres_μB": {"Co": 2.62}}, "ground_state": {"method": "r²SCAN+U", "program": "dft", "energy_above_hull_meV_per_atom": 23, "band_gap_eV": 1.71, "band_gap_with_spin_orbit_eV": 1.58, "magnetic_order": "antiferromagnetic", "kind_of_order_is_decided_in_this_method": false}, "notes_on_the_results": {"notes": ["The gap with spin–orbit coupling is HSE06's, less the 0.13 eV that the coupling takes from the gap in r²SCAN+U on this structure.", "The remaining notes are on the crystal's structure and ground state.", "The magnetic order is undecided, since the lowest states are too close to rank with confidence.", "The gap depends on the order: in r²SCAN+U and on the same k-points, another state, with a net moment of 3.0 μB per formula unit, has a gap that is 0.08 eV narrower."]}, "run_times": {"this_property": ["HSE06 single point with band energies (24 atoms, 30 k-points, bands at 6 k-points, spin-polarised): 9.2 min on 16 vCPUs (Intel Xeon)."]}}